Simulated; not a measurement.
{"formula": "BaCu2GeS4", "space_group": "P3_121", "property": "Pockels effect", "method": {"name": "r²SCAN perturbation theory for χ⁽²⁾, the Raman tensors, the Born charges and the vibrations at Γ, in a clamped cell at 0 K and at low optical frequency", "program": "The DFT code, with our own scripts for combining those by Veithen, Gonze and Ghosez's formula", "known_error": "In our tests on three crystals whose gaps in r²SCAN are under 1.5 eV, CdSe's r was 0.9 times the measured one, GaAs's 1.4 times, and CuCl's had the wrong sign."}, "notes": ["r is in Voigt's notation, with x along a and z along c. Symmetry gives the entries that aren't listed, and all change sign in the inverted crystal.", "Each largest value is over all polarisations of the light and directions of the field. The field's sense, which isn't given, is the one that makes r positive, and its parts' signs follow that.", "A field E changes the refractive index n by −n³rE/2.", "Copper's filled 3d levels lie too high in r²SCAN, which often makes the gap far too narrow, so the electrons' response may be several times too large.", "The remaining notes are on the crystal's structure and ground state.", "A measured crystal that otherwise matches it is reported with a distortion to a lower symmetry, which the calculated one lacks.", "r²SCAN puts Cu's and Ag's filled d levels too high, so such a compound's gap is typically 0.6 to 1.1 eV too narrow, and can close."], "values": {"largest_r_pm_per_V": 0.66, "largest_n3r_pm_per_V": 12.3, "largest_n3r_over_the_permittivity_along_the_field_pm_per_V": 1.19, "of_the_largest_r": {"light_polarised": "at θ = 69° from z and φ = 30° from x", "field": "along b", "electrons_part_pm_per_V": -0.15, "ions_part_pm_per_V": 0.81, "clamped_permittivity_along_the_field": 10.3, "vibrations_that_give_most": [{"frequency_cm-1": 262, "part_pm_per_V": 0.61, "kinetic_energy": "86% on S"}, {"frequency_cm-1": 226, "part_pm_per_V": 0.29, "kinetic_energy": "83% on S and 14% on Ge"}, {"frequency_cm-1": 243, "part_pm_per_V": 0.29, "kinetic_energy": "87% on S"}]}, "r_pm_per_V": {"r11": -0.57, "r41": -0.25}, "electrons_parts_pm_per_V": {"r11": 0.17, "r41": 0.0}, "ions_parts_pm_per_V": {"r11": -0.74, "r41": -0.25}, "refractive_indices_for_light_polarised": {"across c": 2.654, "along c": 2.649}}, "structure": {"cell": {"a": 6.229, "c": 15.446}, "sites": [["Ba", "3a", 0.4318, 0, "1/3"], ["Cu", "6c", 0.0684, 0.4218, 0.4221], ["Ge", "3b", 0.2886, 0, "5/6"], ["S", "6c", 0.0461, 0.5306, 0.0528], ["S", "6c", 0.0944, 0.7632, 0.498]], "relaxed_in": "r²SCAN", "starting_structure": "a measured one from the Crystallography Open Database"}, "ground_state": {"method": "r²SCAN", "program": "dft", "energy_above_hull_meV_per_atom": 0, "magnetic_order": "none"}, "notes_on_the_results": {"notes": ["The electrons' response keeps r²SCAN's own gap, which is about 1.5 eV on its k-mesh, though a mesh can miss the band edges. The cell is clamped, as above its acoustic resonances, so the part that a piezoelectric strain adds is left out.", "The product n³r is largest for about the same light and field as r.", "The ratio of n³r to the clamped permittivity along the field is largest for about the same light and field as r.", "The remaining notes are on the crystal's structure and ground state.", "The crystal's relaxation began in space group P3_1 with 24 atoms in the primitive cell, and ended within 0.03 Å of the higher symmetry of space group P3_121."]}, "run_times": {"this_property": ["r²SCAN DFPT Raman tensors and χ⁽²⁾ with their ground state (24 atoms, 32 k-points, 108-point k-mesh for the density and further k-points of its own for the field's response): 7.5 min on 16 vCPUs (AMD EPYC).", "r²SCAN DFPT Γ-point phonons, permittivity and Born charges with their ground state (24 atoms, 50 k-points, further k-points of its own for the field's response): 4.0 min on 16 vCPUs (AMD EPYC).", "Together these used 3.1 vCPU-hours."]}}